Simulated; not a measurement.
{"formula": "GaV4S8", "space_group": "F-43m", "property": "effective masses", "method": {"name": "HSE06 without spin–orbit coupling or phonons, as the bare bands' conductivity masses, averaged over each edge's carriers at 300 K", "program": "dft"}, "notes": ["HSE06 can open a false gap in a magnetic chalcogenide, pnictide or intermetallic compound of V, Cr, Fe, Co or Ni that is really a metal, or make a real gap far too wide: in one of our tests three times the measured one.", "The remaining notes are on the crystal's structure and ground state.", "Without a U, r²SCAN can turn an insulating sulfide or selenide with moments into a metal, as r²SCAN did GaV₄S₈ in our tests, though most such metals had no gap in HSE06 either.", "r²SCAN can give a metal moments that are too large, or that the real one lacks, and can choose the wrong order."], "caution": "Some of these results are doubtful; see the notes after them.", "structure": {"cell": {"a": 9.702}, "sites": [["Ga", "4a", 0, 0, 0], ["V", "16e", 0.3938, 0.3938, 0.3938], ["S", "16e", 0.1357, 0.1357, 0.1357], ["S", "16e", 0.6284, 0.6284, 0.6284]], "relaxed_in": "r²SCAN", "starting_structure": "a measured one from the Crystallography Open Database"}, "values": {"electron_mass_mₑ": 0.71, "electron_density_of_states_mass_mₑ": 0.69, "effective_density_of_conduction_states_at_300_K_per_cm3": 1.4e+19, "hole_mass_mₑ": 1.3, "hole_density_of_states_mass_mₑ": 2.7, "effective_density_of_valence_states_at_300_K_per_cm3": 1.1e+20}, "ground_state": {"method": "r²SCAN", "program": "dft", "energy_above_hull_meV_per_atom": 0, "magnetic_order": "ferromagnetic"}, "notes_on_the_results": {"notes": ["Electrons at 300 K, from the DFT code's levels in HSE06, without spin–orbit coupling, which isn't set up here for magnets. The sums are on a k-mesh of 6,912 points, which is filled where there are carriers. HSE06's levels were found at 39 distinct points, and give a gap of 0.26 eV. The electrons lie in one valley at Γ.", "Over all their valleys, the conductivity mass is 0.71 mₑ in all directions. The density-of-states mass is 0.69 mₑ, and so the complexity factor is 1.0, which is that mass over the conductivity mass's harmonic mean in all three directions, both unrounded, to the power 3/2. Somewhere among the calculated states within 0.1 eV of the edge, the band meets the next of its spin.", "The electrons' edge is of the minority spin. The density-of-states mass is that of one band with both spins which would hold as many carriers. The masses are averaged over any magnetic domains, with the moments held in their order, which a real crystal may have lost at 300 K.", "Holes at 300 K, from the DFT code's levels in HSE06, without spin–orbit coupling, which isn't set up here for magnets. The sums are on a k-mesh of 4,000 points, which is filled where there are carriers. HSE06's levels were found at 99 distinct points, and give a gap of 0.26 eV. The holes lie in six valleys at W.", "Over all their valleys, the conductivity mass is 1.33 mₑ in all directions. The density-of-states mass is 2.71 mₑ, and so the complexity factor is 2.9, which is that mass over the conductivity mass's harmonic mean in all three directions, both unrounded, to the power 3/2. Among the calculated states within 0.1 eV of the edge, the next band of its spin lies at least 2.20 eV lower at the same wavevector.", "The holes' edge is of the minority spin. The density-of-states mass is that of one band with both spins which would hold as many carriers. The masses are averaged over any magnetic domains, with the moments held in their order, which a real crystal may have lost at 300 K.", "The remaining notes are on the crystal's structure and ground state.", "The V ions lie on a symmetry axis and, by a rough count from the net moment, may have their d level partly filled, and no run started from a Jahn–Teller distortion that alternates from ion to ion. So r²SCAN could have missed a gap that needs such a distortion, or an order of the orbitals or charges."], "on_the_method": {"known_error": "We have no test on magnets or on so narrow a gap, and in our tests on 15 crystals without moments and with gaps over 1 eV, HSE06's electron masses were typically 10% from the measured ones, while holes' are less sure."}}, "run_times": {"this_property": ["HSE06 single point with band energies, 24 runs (13 atoms, 4×4×4 k-mesh, spin-polarised): from 64 s (bands at 1 k-point) to 10 min (bands at 10 k-points) on 16 vCPUs, summing to 61 min.", "PBEsol+U single point, 6 runs (13 atoms, 16 k-points, spin-polarised): 9 to 24 s each on 4 vCPUs (Intel Xeon), summing to 1.9 min.", "PBEsol+U search for the lowest filling of the orbitals (13 atoms, 16 k-points, spin-polarised, light settings): 24 s on 4 vCPUs (AMD EPYC).", "HSE06 single point (13 atoms, 4×4×4 k-mesh, spin-polarised): 63 s on 16 vCPUs (AMD EPYC).", "Together these used 17 vCPU-hours."]}}